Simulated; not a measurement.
{"formula": "Sn6P2Se3S", "space_group": "C2/m", "property": "optical response and colour of a metal", "method": {"name": "r²SCAN+rVV10", "program": "dft", "known_error": "In our tests on 21 metals, its reflectance near 633 nm missed the measured one by 4 percentage points in the median, but by 19 to 28 in copper, TiN and AuAl₂, and in an earlier test by 38 in VN."}, "notes": ["The spectrum is that of independent particles, without local fields or spin–orbit coupling. The free electrons' damping isn't calculated, but taken as 0.1 eV. The transitions between bands are smeared by 0.1 eV, and their lifetimes, which would smooth peaks and dips, are left out.", "A reflectance is a flat surface's at normal incidence, and the colour is that of its mirror reflection in daylight. They and ε are means over polarisations. The film is free-standing and has that mean ε, and the sunlight is AM1.5G. The sphere is far smaller than the wavelength, and a value for a range is a mean over photon energy.", "The lowest plasmon is taken as the first energy at which ε₁ rises through zero with an ε₂ under 2, or under 5 if that zero is sharp. The strongest peak of energy loss can lie far higher. Over 8 eV ε₁ often grazes zero, so the plasmon can be many eV wide, and another zero could have counted. Its energy hasn't been tested against measurement."], "structure": {"cell": {"a": 17.988, "b": 4.043, "c": 8.235, "beta": 103.88}, "sites": [["Sn", "4i", 0.1679, 0, 0.5979], ["Sn", "4i", 0.1731, 0, 0.0704], ["Sn", "4i", 0.4941, 0, 0.2528], ["P", "4i", 0.334, 0, 0.1665], ["Se", "2a", 0, 0, 0], ["Se", "4i", 0.3322, 0, 0.6674], ["S", "2c", 0, 0, 0.5]], "relaxed_in": "r²SCAN+rVV10", "starting_structure": "a calculated one from the Alexandria database"}, "values": {"unscreened_plasma_energy_of_free_electrons_eV": 4.21, "least_unscreened_plasma_energy_over_polarisations_eV": 3.66, "polarisation_of_plasmon_and_onset": "in the direction in which the crystal conducts best", "lowest_plasmon_eV": 16.02, "interband_onset_eV": null, "reflectance_percent": {"450 nm": 68, "550 nm": 67, "633 nm": 61, "650 nm": 60}, "permittivity_at_633_nm": {"ε1": 19, "ε2": 41}, "interband_ε2": {"0.5 eV": 44, "0.75 eV": 10, "1 eV": 5.9, "1.25 eV": 8.1, "1.5 eV": 17, "2 eV": 43, "3 eV": 17, "5 eV": 4.8}, "colour_CIELAB": {"L*": 85, "a*": -4, "b*": -1, "C*": 4}, "sunlight_absorbed_by_an_opaque_piece_percent": 41, "daylight_through_a_10_nm_film_percent": 8, "width_of_hyperbolic_range_eV": 0.0, "absorption_of_a_small_sphere_in_water_um2_per_um3": {"400 to 700 nm": 8.4, "700 to 1350 nm": 4.3}, "mean_interband_ε2_from_800_to_2500_nm": 13}, "ground_state": {"method": "r²SCAN+rVV10", "program": "dft", "energy_above_hull_meV_per_atom": 76, "magnetic_order": "none"}, "notes_on_the_results": {"notes": ["The free electrons' plasma energy is 4.21 eV (4.5 along c, 4.4 along b and 3.7 perpendicular to the bc plane). The plasmon is given for light polarised in the direction in which the crystal conducts best. That polarisation's ε₁ first rises through zero at 1.03 eV, but with an ε₂ of 8.1 that is too damped to count as a plasmon. The lowest zero that is sharp, or has little loss, is the plasmon at 16.02 eV.", "Up to 8 eV, the mean ε₂ of the transitions between bands has local peaks of 47 at 2.2 eV and 4.5 at 7.4 eV. For light polarised in the direction in which the crystal conducts best, the ε₂ of the transitions between bands is already over 1 at 0.3 eV, the lowest energy that is looked at, so no onset is given. A clear window, in which it stays under 1 just above the plasmon, is looked for only where the plasmon lies under 5 eV.", "Between 0.5 and 5 eV, a small sphere of it in water absorbs with its most prominent peak at 1.03 eV, where its cross-section for each volume is 10 μm² per μm³ and ε is −4.7 + 7.0i for the polarisation that absorbs most. By 5 eV that cross-section has risen further, to 99. The sphere's plasmon needs ε₁ near −3.5 and a small ε₂.", "From 0.91 eV to 1.09 eV, ε₁ is negative for one polarisation and positive for another. But to count as hyperbolic it has to be larger in size than ε₂ in both, and no such range is 0.05 eV wide. Within that stretch it comes nearest at 1.00 eV, where ε is −7.1 + 7.3i along b and 7.0 + 7.3i perpendicular to the bc plane."]}, "run_times": {"this_property": ["r²SCAN+rVV10 single point with independent-particle optics (12 atoms, 240 k-points, 120-point k-mesh for the optics, 156 bands, k·p interpolation between the k-points): 46 s on 16 vCPUs (AMD EPYC)."]}}